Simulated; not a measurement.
{"formula": "C5H11CoNO7S", "space_group": "P2_1", "property": "Bader charges", "method": {"name": "r²SCAN+rVV10, with Bader's analysis of the density", "program": "our DFT code", "known_error": "In our tests on over 100 crystals, our DFT code's and VASP's mean charges of an element differed by 0.01 e in the median, and by about 0.3 e at most, in perchlorates, where our DFT code's match a calculation with all the electrons."}, "notes": ["Sites are numbered by element in the order of the structure's list, and are given only where an element's atoms differ by 0.05 e or more.", "A Bader charge is not an oxidation state: in a salt it's usually smaller, and in an alloy it also counts how the atoms share the space.", "Our own script averages the atoms' charges, and gives any maximum of the density on a bond between two like atoms of a non-metal or metalloid to those atoms.", "The remaining notes are on the crystal's structure and ground state.", "Without a U, the gap in r²SCAN+rVV10 of a compound with moments on an open d shell can be several times too narrow.", "r²SCAN+rVV10 can choose the wrong magnetic order, or give one to a crystal that really has none."], "caution": "The crystal's structure or ground state is in some doubt; see the notes after the results.", "structure": {"cell": {"a": 5.178, "b": 9.645, "c": 9.56, "beta": 103.63}, "sites": [["N", "2a", 0.1662, -0.0008, 0.229], ["H", "2a", 0.0626, 0.7061, 0.1552], ["H", "2a", 0.0244, 0.9828, 0.0056], ["H", "2a", 0.2186, 0.3472, 0.2452], ["H", "2a", 0.2618, 0.1122, 0.7122], ["H", "2a", 0.3245, 0.9509, 0.2028], ["H", "2a", 0.2688, 0.6459, 0.284], ["H", "2a", 0.3852, 0.2442, 0.1383], ["H", "2a", 0.3854, 0.9349, 0.6026], ["H", "2a", 0.4704, 0.1157, 0.3604], ["H", "2a", 0.4576, 0.34, 0.4874], ["H", "2a", 0.5362, 0.5329, 0.1696], ["Co", "2a", 0.019, 0.8684, 0.3714], ["C", "2a", 0.0419, 0.5232, 0.9019], ["C", "2a", 0.1097, 0.1571, 0.4239], ["C", "2a", 0.2273, 0.2458, 0.1963], ["C", "2a", 0.2601, 0.1284, 0.3065], ["C", "2a", 0.3107, 0.4598, 0.8983], ["O", "2a", 0.0473, 0.5685, 0.5487], ["O", "2a", 0.1652, 0.2718, 0.4897], ["O", "2a", 0.0883, 0.6856, 0.258], ["O", "2a", 0.3246, 0.3864, 0.7903], ["O", "2a", 0.3643, 0.8677, 0.5228], ["O", "2a", 0.4285, 0.0615, 0.7279], ["O", "2a", 0.5036, 0.4865, 1.0003], ["S", "2a", 0.0944, 0.7118, 0.9231]], "relaxed_in": "r²SCAN+rVV10", "starting_structure": "a measured one from the Crystallography Open Database"}, "values": {"mean_charges_e": {"N": -1.13, "H": 0.42, "Co": 1.42, "C": 0.79, "O": -1.26, "S": -0.02}, "charges_of_unlike_sites_e": {"H1": 0.59, "H2": 0.09, "H3": 0.08, "H4": 0.62, "H5": 0.47, "H6": 0.64, "H7": 0.09, "H8": 0.65, "H9": 0.11, "H10": 0.65, "H11": 0.65, "C1": 0.24, "C2": 1.72, "C3": -0.1, "C4": 0.32, "C5": 1.75}, "mean_basin_volumes_Å3": {"N": 10.1, "H": 3.4, "Co": 9.4, "C": 6.4, "O": 16.6, "S": 25.2}}, "ground_state": {"method": "r²SCAN+rVV10", "program": "our DFT code", "energy_above_hull_meV_per_atom": 138, "magnetic_order": "ferromagnetic", "kind_of_order_is_decided_in_this_method": false}, "notes_on_the_results": {"notes": ["The remaining notes are on the crystal's structure and ground state.", "The crystal's relaxation moved far from the starting structure.", "Its volume ends 6% smaller than in the measured structure from which it began. The calculation leaves out thermal and zero-point expansion.", "The magnetic order is undecided, since the lowest states are too close to rank with confidence."]}, "run_times": {"this_property": ["Our DFT code, r²SCAN+rVV10 single point with Bader charges (52 atoms, 96 k-points, spin-polarised): 3.8 min on 16 vCPUs (AMD EPYC)."]}}